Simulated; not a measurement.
{"formula": "YAu2Ge", "space_group": "Cmcm", "property": "Bader charges", "method": {"name": "r²SCAN, with Bader's analysis of the density", "program": "our DFT code", "known_error": "In our tests on over 100 crystals, our DFT code's and VASP's mean charges of an element differed by 0.01 e in the median, and by about 0.3 e at most, in perchlorates, where our DFT code's match a calculation with all the electrons."}, "notes": ["A Bader charge is not an oxidation state: in a salt it's usually smaller, and in an alloy it also counts how the atoms share the space.", "Our own script averages the atoms' charges, and gives any maximum of the density on a bond between two like atoms of a non-metal or metalloid to those atoms.", "Electrons between the atoms, as in an electride, count as an atom's unless the density has a maximum there.", "The values leave out spin–orbit coupling."], "caution": "The crystal's structure or ground state is in some doubt; see the notes after the results.", "structure": {"cell": {"a": 4.183, "b": 10.563, "c": 7.184}, "sites": [["Y", "4c", 0, 0.0672, 0.25], ["Au", "8f", 0, 0.3715, 0.051], ["Ge", "4c", 0, 0.7795, 0.25]], "relaxed_in": "r²SCAN", "starting_structure": "a calculated one from the Alexandria database"}, "values": {"mean_charges_e": {"Y": 1.83, "Au": -0.85, "Ge": -0.13}, "mean_basin_volumes_Å3": {"Y": 15.1, "Au": 23.4, "Ge": 17.4}}, "ground_state": {"method": "r²SCAN", "program": "our DFT code", "energy_above_hull_meV_per_atom": 31, "magnetic_order": "none"}, "notes_on_the_results": {"notes": ["The remaining notes are on the crystal's structure and ground state.", "The crystal lies 31 meV per atom above another structure of this formula, one built by analogy with a form of CaAu₂Ge, in space group Pnma."]}, "run_times": {"this_property": ["Our DFT code, r²SCAN single point with Bader charges (8 atoms, 576 k-points): 25 s on 4 vCPUs (AMD EPYC)."]}}